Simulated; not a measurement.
{"formula": "Ba3SrIrO6", "space_group": "R-3c", "property": "dielectric response", "method": {"name": "PBEsol+U (U = 2.5 eV on Ir) perturbation theory, at 0 K, in its magnetic order and averaged over that order's domains", "program": "dft", "known_error": "In our tests of PBEsol on magnetic insulators, nearly all with a U, the electronic permittivity was typically 17% above the measured one (17 crystals, whose mean errors ran from 5 to 40%), and the static one typically 15% off, mostly too high, and at worst by about 43% (19, many measured at room temperature), but no tested crystal had a moment on a 4d or 5d metal."}, "notes": ["The values leave out spin–orbit coupling.", "The remaining notes are on the crystal's structure and ground state.", "The magnetic orders were compared without spin–orbit coupling, which is strong on Ir, and can change which is lowest.", "r²SCAN can choose the wrong magnetic order, or give one to a crystal that really has none."], "caution": "Some of these results are doubtful; see the notes after them.", "values": {"static_permittivity": null, "electronic_permittivity": null, "ionic_permittivity": null, "refractive_index": null, "principal_refractive_indices": null, "birefringence": null, "reflectance_below_the_gap": null, "electronic_polarisability_Å3_per_formula_unit": null, "static_permittivity_tensor": null, "electronic_permittivity_tensor": null, "born_charges_e": null, "infrared_active_frequencies_cm-1": null, "permittivity_that_each_adds": null, "other_optical_frequencies_cm-1": null, "highest_polar_longitudinal_frequency_cm-1": null}, "structure": {"cell": {"a": 10.271, "c": 12.127}, "sites": [["Ba", "18e", 0.3638, 0, 0.25], ["Sr", "6a", 0, 0, 0.25], ["Ir", "6b", 0, 0, 0], ["O", "36f", 0.0198, 0.1721, 0.4]], "relaxed_in": "r²SCAN", "starting_structure": "a guess, made by putting other elements into another crystal's structure, and relaxing or resizing it with learned potentials"}, "ground_state": {"method": "r²SCAN", "program": "dft", "energy_above_hull_meV_per_atom": 0, "magnetic_order": "ferromagnetic", "kind_of_order_is_decided_in_this_method": false}, "notes_on_the_results": {"notes": ["Those differ slightly, which adds to the error of any difference between the runs, and can by itself fail a check.", "In r²SCAN the gap is under 0.3 eV, so the crystal was relaxed again in PBEsol+U, with a U of 2.5 eV on Ir. These results are for that crystal, and the structure that is given is the one from which it began. The new cell is 2.8% smaller, and its gap on the k-mesh is 0.28 eV.", "The numbers that follow are only as calculated, and are too unsure to count as results. In PBEsol+U the least direct gap is only 0.28 eV, under our limit of 0.3 eV, below which the response to a field may not be converged.", "The k-mesh may be coarse for the vibrations. It wasn't refined further, since a small error in their forces would change the static permittivity by under 4%.", "Electronic permittivity ε∞, with the ions held: 5.84 in the plane of a and b and 5.73 along c, with a mean of 5.81. Well below the gap and above the vibrations, the mean gives a refractive index of 2.410, and the birefringence is 0.023, with the lower index for a field along c. The least direct gap is only 0.28 eV in PBEsol+U, whose gaps are usually too narrow, so the electronic permittivity and the figures that grow with it may be too large. In our tests r²SCAN's ε∞ was 7% above measurement in GaAs, but 29% in Cu₂O, whose band edge has d states.", "Born charges in e, as means over directions: Ba +2.89 (principal values +2.25, +2.81 and +3.63), Sr +2.51 (principal values +1.67, +1.67 and +4.18), Ir +2.71, O −2.32 (principal values −3.39, −1.80 and −1.76).", "Static permittivity, with the ions free and the cell held: 18.1 in the plane of a and b and 16.8 along c, with a mean of 17.6. Of the 11.8 that the ions add to the mean permittivity, 2.62 comes from the vibration at 120 cm⁻¹ (kinetic energy 62% Ir, 18% Ba and 17% O), 2.19 from that at 141 cm⁻¹ (67% Ba and 15% Ir) and 1.30 from that at 101 cm⁻¹ (54% Ba, 24% Ir and 15% Sr). The lowest vibration that adds 0.1 or more is at 85 cm⁻¹ (96% Ba), and adds 0.20. The polar vibrations' mean frequency, weighted by what each adds and taken over inverse squares, is 143 cm⁻¹.", "Optical vibrations at Γ, without the longitudinal shift, run from 81 to 555 cm⁻¹, and number 63. The lowest optical vibration's kinetic energy is 63% Ba and 31% Sr, and the highest one's 100% O. With the field that a long polar wave brings, the polar vibrations reach 534 cm⁻¹ at most, so the highest frequency is still the 555 of one that isn't polar.", "The remaining notes are on the crystal's structure and ground state.", "The magnetic order is undecided, since the lowest states are too close to rank with confidence.", "A distortion to a lower symmetry strains the crystal by up to 0.7% and shifts atoms by up to 0.04 Å, which is averaged out in the structure that is given.", "Without a U, the gap in r²SCAN of a compound with moments on an open d shell can be several times too narrow."]}, "run_times": {"this_property": ["PBEsol+U single point, 8 runs (22 atoms, spin-polarised): from 15 s (16 k-points, light settings) to 42 s (32 k-points) on 4 vCPUs (AMD EPYC), summing to 3.0 min.", "PBEsol+U single point (22 atoms, 128 k-points, spin-polarised): 20 s on 16 vCPUs (AMD EPYC).", "PBEsol+U search for the lowest filling of the orbitals, 2 runs (22 atoms, 8 k-points, spin-polarised, light settings): 17 s to 2.5 min each on 4 vCPUs (AMD EPYC).", "PBEsol+U single point, 2 runs (22 atoms, spin-polarised): 23 s (16 k-points, light settings) and 53 s (32 k-points) on 4 vCPUs (AMD EPYC).", "PBEsol+U relaxation, 2 runs (22 atoms, spin-polarised): 23 s (108 k-points, 2 steps) and 30 s (48 k-points, 9 steps) on 16 vCPUs (AMD EPYC).", "PBEsol+U single point with band energies, 2 runs (22 atoms, 108 k-points, spin-polarised): 16 s (bands at 5 k-points) and 40 s (bands at 114 k-points) on 16 vCPUs (AMD EPYC).", "PBEsol+U DFPT Γ-point phonons, permittivity and Born charges with their ground state (22 atoms, 108 k-points, further k-points of its own for the field's response, spin-polarised): 6.8 min on 16 vCPUs (AMD EPYC).", "Together these used 2.8 vCPU-hours."]}}